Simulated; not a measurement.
{"formula": "Mo3Se2S4", "space_group": "P3m1", "property": "Pockels effect", "method": {"name": "r²SCAN perturbation theory for χ⁽²⁾, the Raman tensors and the Born charges, and r²SCAN+rVV10 finite displacements for the vibrations at Γ, in a clamped cell at 0 K and at low optical frequency", "program": "The DFT code, with our own scripts for combining those by Veithen, Gonze and Ghosez's formula", "known_error": "In our tests on three crystals whose gaps in r²SCAN are under 1.5 eV, CdSe's r was 0.9 times the measured one, GaAs's 1.4 times, and CuCl's had the wrong sign."}, "notes": ["r is in Voigt's notation, with x along a and z along c. Symmetry gives the entries that aren't listed, and all change sign in the inverted crystal.", "Each largest value is over all polarisations of the light and directions of the field. The field's sense, which isn't given, is the one that makes r positive, and its parts' signs follow that.", "A field E changes the refractive index n by −n³rE/2."], "caution": "The crystal's structure or ground state is in some doubt; see the notes after the results.", "structure": {"cell": {"a": 3.214, "c": 19.581}, "sites": [["Mo", "1a", 0, 0, 0], ["Mo", "1a", 0, 0, 0.3572], ["Mo", "1b", "1/3", "2/3", 0.673], ["Se", "1b", "1/3", "2/3", 0.0863], ["Se", "1b", "1/3", "2/3", 0.9137], ["S", "1a", 0, 0, 0.5942], ["S", "1a", 0, 0, 0.7518], ["S", "1b", "1/3", "2/3", 0.2785], ["S", "1b", "1/3", "2/3", 0.436]], "relaxed_in": "r²SCAN+rVV10", "starting_structure": "a calculated one from the Alexandria database"}, "values": {"largest_r_pm_per_V": 1.21, "largest_n3r_pm_per_V": 14.9, "largest_n3r_over_the_permittivity_along_the_field_pm_per_V": 2.78, "of_the_largest_r": {"light_polarised": "along c", "field": "along c", "electrons_part_pm_per_V": 1.17, "ions_part_pm_per_V": 0.03, "clamped_permittivity_along_the_field": 5.37, "vibrations_that_give_most": [{"frequency_cm-1": 37, "part_pm_per_V": 0.06, "kinetic_energy": "49% on Mo, 33% on Se and 19% on S"}, {"frequency_cm-1": 412, "part_pm_per_V": -0.02, "kinetic_energy": "100% on S"}]}, "r_pm_per_V": {"r33": 1.21, "r51": -0.23, "r13": -0.07, "r22": -0.01}, "electrons_parts_pm_per_V": {"r33": 1.17, "r51": -0.18, "r13": -0.07, "r22": -0.04}, "ions_parts_pm_per_V": {"r33": 0.03, "r51": -0.05, "r13": 0.0, "r22": 0.03}, "refractive_indices_for_light_polarised": {"across c": 3.847, "along c": 2.312}}, "ground_state": {"method": "r²SCAN+rVV10", "program": "dft", "energy_above_hull_meV_per_atom": 20, "magnetic_order": "none"}, "notes_on_the_results": {"notes": ["The electrons' response keeps r²SCAN's own gap, which is about 1.1 eV on its k-mesh, though a mesh can miss the band edges. The cell is clamped, as above its acoustic resonances, so the part that a piezoelectric strain adds is left out.", "The product n³r is largest for about the same light and field as r.", "The ratio of n³r to the clamped permittivity along the field is largest for about the same light and field as r.", "The remaining notes are on the crystal's structure and ground state.", "In a separate calculation of its elastic constants at 0 K, a strain lowered the structure's energy, so it came out mechanically unstable. These values are for it undistorted.", "At its size, the gap in r²SCAN+rVV10 is typically 20 to 40% too narrow, by our tests, and can be under half the real one."]}, "run_times": {"this_property": ["r²SCAN DFPT Raman tensors and χ⁽²⁾ with their ground state (9 atoms, 98 k-points, 507-point k-mesh for the density and further k-points of its own for the field's response): 1.8 min on 16 vCPUs (AMD EPYC).", "r²SCAN+rVV10 finite-difference Γ-point phonons with their ground state (9 atoms, 200 k-points): 78 s on 16 vCPUs (AMD EPYC).", "r²SCAN DFPT permittivity and Born charges with their ground state (9 atoms, 200 k-points, further k-points of its own for the field's response): 22 s on 16 vCPUs (AMD EPYC).", "Together these used 55 vCPU-minutes."]}}